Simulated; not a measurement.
{"formula": "KNiAsO4", "space_group": "R-3", "property": "lattice thermal conductivity", "of": {"temperature_K": 600}, "method": {"name": "the phonons' Boltzmann equation with three-phonon, four-phonon and isotope scattering but none by spins, and wave-like tunnelling between branches, on forces from r²SCAN+U", "program": "The DFT code, phono3py 4.13 and FourPhonon 1.3, with our own scripts for the force constants", "known_error": "In our test of r²SCAN near 300 K on 7 crystals with such strongly damped phonons, it was typically a factor of 1.4 from the measured value, and mostly too low. None of those was a metal or a magnet, or held hydrogen."}, "notes": ["The crystal is taken as perfectly ordered, and any mixing of its elements on one kind of site, as in a solid solution, would usually lower the conductivity, and greatly if their masses differ widely.", "The conductivity is a mean over directions, for the perfect lattice as it is at 0 K, whether or not that survives to this temperature.", "The force constants were fitted to the forces in 50 randomly displaced supercells, with Born charges found by perturbation theory with PBEsol+U, on the crystal as relaxed in that, with a U of 6.2 eV on Ni.", "The strongest bonds set the cubic forces' share, which says little of a loosely held atom.", "The carriers' medians are weighted by the heat that each mode carries, and that of the free path needn't be the product of the other two. These medians follow whichever modes still carry the heat, so more scattering can raise them.", "The carriers' speed along a direction is only its part that way, and the figures that name no direction are of the mean.", "Branches are counted from the lowest at each wavevector.", "The phonons' mesh has 729 wavevectors, and a listed mode's share of the heat is that of all its equivalent wavevectors together. The modes nearest Γ also stand for the longer waves that the mesh misses, so their shares, and those of the lowest frequencies, depend on the mesh. The four-phonon rates are sampled at random, so the lifetime and share of a mode that is scattered mostly that way can be far off.", "Tunnelling between branches is in the conductivity, and is left out of the shares of the heat and of the medians.", "An element's sites are numbered in the order in which the structure lists them.", "The heat capacity and the diffusivity too are the vibrations' alone.", "Wavevectors q are in the reciprocal axes of the conventional cell.", "The remaining notes are on the crystal's structure and ground state.", "In our tests on oxides of divalent Mn or Ni, the gap in r²SCAN with a U was mostly too narrow, by up to 1.8 eV.", "r²SCAN+U can choose the wrong magnetic order, or give one to a crystal that really has none."], "caution": "Some of these results are doubtful; see the notes after them.", "values": {"conductivity_W_per_m_K": 2.4, "conductivity_by_axis_W_per_m_K": {"a": 2.9, "b": 2.9, "c": 1.4}, "isotopically_pure_conductivity_W_per_m_K": 2.4, "conductivity_in_100_nm_grains_W_per_m_K": 1.9, "conductivity_by_axis_within_one_100_nm_grain_W_per_m_K": {"a": 2.3, "b": 2.3, "c": 1.1}, "frequency_below_which_heat_is_carried_in_100_nm_grains_cm-1": {"50%": 56, "90%": 168}, "percent_of_heat_by_the_lowest_three_branches_in_100_nm_grains": 80, "lattice_thermal_diffusivity_mm2_per_s": 0.94, "isochoric_heat_capacity_MJ_per_m3_K": 2.59, "heat_carriers": {"median_free_path_nm": 26, "median_speed_km_per_s": 2.9, "median_lifetime_ps": 7.9, "percent_of_heat_capacity_that_carries_half_the_heat": 0.48}, "heat_carriers_along_the_best_direction": {"median_speed_km_per_s": 2.4, "median_lifetime_ps": 7.2, "percent_of_heat_capacity_that_carries_half_the_heat": 0.29}, "heat_carriers_along_the_worst_direction": {"median_speed_km_per_s": 2.0, "median_lifetime_ps": 11, "percent_of_heat_capacity_that_carries_half_the_heat": 0.12}, "frequency_below_which_heat_is_carried_cm-1": {"50%": 51, "90%": 139}, "percent_of_heat_by_frequency_cm-1": {"0 to 25": 9, "25 to 50": 37, "50 to 75": 26, "75 to 100": 14, "100 to 125": 4, "125 to 150": 2, "150 to 175": 2, "175 to 200": 2, "200 to 225": 1, "over 225": 5}, "percent_of_heat_by_branch": {"1": 26, "2": 35, "3": 24, "4": 2, "5": 1, "6": 1, "7 to 42": 11}, "modes_that_carry_the_most_heat": [{"branch": 3, "at": "q = (1/9, 0, 0)", "equivalent_wavevectors": 6, "frequency_cm-1": 50, "speed_km_per_s": 5.6, "lifetime_ps": 10.0, "percent_of_heat": 5.4}, {"branch": 2, "at": "q = (1/9, 0, 0)", "equivalent_wavevectors": 6, "frequency_cm-1": 28, "speed_km_per_s": 3.2, "lifetime_ps": 28, "percent_of_heat": 5.0}, {"branch": 3, "at": "q = (0, 1/9, 1/3)", "equivalent_wavevectors": 6, "frequency_cm-1": 51, "speed_km_per_s": 5.4, "lifetime_ps": 9.0, "percent_of_heat": 3.9}, {"branch": 3, "at": "q = (1/9, 0, 1/3)", "equivalent_wavevectors": 6, "frequency_cm-1": 52, "speed_km_per_s": 5.4, "lifetime_ps": 8.7, "percent_of_heat": 3.7}, {"branch": 2, "at": "q = (0, 1/9, 1/3)", "equivalent_wavevectors": 6, "frequency_cm-1": 30, "speed_km_per_s": 3.2, "lifetime_ps": 24, "percent_of_heat": 3.7}, {"branch": 2, "at": "q = (1/9, 0, 1/3)", "equivalent_wavevectors": 6, "frequency_cm-1": 29, "speed_km_per_s": 3.1, "lifetime_ps": 25, "percent_of_heat": 3.5}, {"branch": 1, "at": "q = (1/9, 0, 0)", "equivalent_wavevectors": 6, "frequency_cm-1": 19, "speed_km_per_s": 2.5, "lifetime_ps": 26, "percent_of_heat": 2.9}, {"branch": 1, "at": "q = (0, 1/9, 2/3)", "equivalent_wavevectors": 6, "frequency_cm-1": 34, "speed_km_per_s": 3.1, "lifetime_ps": 18, "percent_of_heat": 1.9}], "heat_capacity_weighted_anharmonic_linewidth_percent_of_frequency": 4.4, "cubic_forces_at_classical_thermal_displacements_percent_of_harmonic": 24, "four_phonon_percent_of_heat_carrying_phonons_scattering": 15, "tunnelling_percent_of_conductivity": 14}, "structure": {"cell": {"a": 4.993, "c": 28.644}, "sites": [["K", "6c", 0, 0, 0.2112], ["Ni", "6c", 0, 0, 0.3347], ["As", "6c", 0, 0, 0.0606], ["O", "6c", 0, 0, 0.1189], ["O", "18f", 0.0052, 0.3441, 0.6249]], "relaxed_in": "r²SCAN+U (U = 2.4 eV on Ni)", "starting_structure": "a calculated one from the Materials Project"}, "ground_state": {"method": "r²SCAN+U", "program": "dft", "energy_above_hull_meV_per_atom": 0, "magnetic_order": "antiferromagnetic"}, "notes_on_the_results": {"notes": ["The forces are those of the antiferromagnetic state that was calculated, at 0 K. Its spins then have less symmetry than the crystal, so the fit averages the force constants over their domains, and misses the harmonic forces by 0.8%. Heat that the spins carry is left out, and so is their scattering of phonons. That scattering would lower the lattice's part, above all where the spins are disordered. In our test at 300 K, MnF₂, MnO and MnTe, and NiO and Fe₂O₃ with a U, came out at 0.7 to 1.4 times their measured conductivities, but Cr₂O₃ at 3.4 times.", "The conductivity would be 19% higher without four-phonon scattering, and 1% lower in the relaxation-time approximation.", "Our own correction for the longest sound waves, which phono3py's mesh samples poorly, gives 13% of the conductivity.", "The grains' walls are taken to scatter every phonon. The conductivity in grains includes 0.35 W/(m K) of tunnelling, which was calculated again with the walls' scattering added to the modes' widths. The values by axis within one grain include tunnelling.", "Tunnelling isn't calculated again for the mean values without four-phonon scattering and with one isotope of each element, but is held at 0.35 W/(m K).", "By the fitted force constants, the lowest optical mode at Γ is 100 cm⁻¹, moving the atoms mostly perpendicular to c, with 73% of its kinetic energy on K, 14% on As and 12% on O; and the lowest mode of the waves that double the cell, at q = (0, 0, 3/2), is 28 cm⁻¹, moving the atoms mostly perpendicular to c, with 33% of its kinetic energy on As, 28% on O (22% on O2), 28% on Ni and 11% on K. Under 40 cm⁻¹ the fit can be off by tens of cm⁻¹, and can hide a weak instability. A mode can be low because its atoms are heavy, so these shares needn't show which atom is held most loosely.", "At 600 K its phonons are strongly damped. Heat then also shifts their frequencies, which is left out, and can change the value by a third or more.", "A separate calculation of its harmonic spectrum, by frozen waves, found no imaginary mode at its own wavevectors."]}, "run_times": {"this_property": ["Drawing of randomly displaced supercells: 3 s on 4 vCPUs (AMD EPYC).", "r²SCAN+U single point, 54 runs (spin-polarised): from 18 s (84 atoms, 3 k-points) to 96 s (140 atoms, 4 k-points) on 16 vCPUs (AMD EPYC), summing to 40 min.", "PBEsol+U single point, 2 runs (28 atoms, spin-polarised): 9 s (24 k-points) and 24 s (112 k-points) on 16 vCPUs (AMD EPYC).", "PBEsol+U relaxation (28 atoms, 24 k-points, spin-polarised, 5 steps): 19 s on 16 vCPUs (AMD EPYC).", "PBEsol+U single point with band energies, 2 runs (28 atoms, 112 k-points, spin-polarised): 39 s (bands at 25 k-points) and 52 s (bands at 120 k-points) on 16 vCPUs (AMD EPYC).", "PBEsol+U DFPT permittivity and Born charges with their ground state (28 atoms, 24 k-points, further k-points of its own for the field's response, spin-polarised): 62 s on 16 vCPUs (AMD EPYC).", "phono3py and FourPhonon, phonon Boltzmann transport with three-phonon scattering and randomly sampled four-phonon processes, after a fit of force constants to given forces (14 atoms, 729 three-phonon q-points): 8.6 min on 16 vCPUs (AMD EPYC).", "Together these used 14 vCPU-hours."]}}